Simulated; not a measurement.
{"formula": "C8H10N4NiO6S2", "space_group": "P-1", "property": "band gap and magnetic moments under pressure", "method": {"name": "r²SCAN+rVV10, from cells of slightly less and more volume with the shape and atoms relaxed, at 0 K", "program": "dft", "known_error": "In our tests of r²SCAN on nine mostly stiff crystals without moments, the gap's dE/d ln V was on average 1.0 eV from the measured one and its dE/dP 7 meV per GPa, though a soft crystal's error per GPa can be many times that, and those tests say nothing of a magnet's slopes."}, "notes": ["Its molecules, chains or layers are only weakly bound to one another, so the modulus, and any slope per GPa, is rough.", "The remaining notes are on the crystal's structure and ground state.", "Without a U, the gap in r²SCAN+rVV10 of a compound with moments on an open d shell can be several times too narrow.", "r²SCAN+rVV10 can choose the wrong magnetic order, or give one to a crystal that really has none."], "caution": "Some of these results are doubtful; see the notes after them.", "values": {"gap_slope_with_pressure_meV_per_GPa": 20.4, "gap_slope_with_log_volume_eV": -0.6, "least_direct_gap_slope_with_log_volume_eV": -0.6, "log_moment_slope_with_log_volume": -0.02, "hydrostatic_bulk_modulus_GPa": 29.6}, "structure": {"cell": {"a": 6.906, "b": 6.887, "c": 7.143, "alpha": 91.32, "beta": 104.16, "gamma": 114.19}, "sites": [["Ni", "1a", 0, 0, 0], ["C", "2i", 0.1091, 0.8006, 0.6556], ["C", "2i", 0.1833, 0.6509, 0.7294], ["C", "2i", 0.2609, 0.8027, 0.3833], ["C", "2i", 0.3102, 0.5899, 0.6379], ["O", "2i", -0.0042, 0.1174, 0.2715], ["O", "2i", 0.2321, 0.2917, 0.9896], ["O", "2i", 0.399, 0.4653, 0.7], ["N", "2i", 0.149, 0.8665, 0.4812], ["N", "2i", 0.3447, 0.6698, 0.467], ["H", "2i", 0.0884, 0.9709, 0.4149], ["H", "2i", 0.1536, 0.5911, 0.8627], ["H", "2i", 0.2924, 0.3328, 0.8773], ["H", "2i", 0.3548, 0.3644, 0.1065], ["H", "2i", 0.4379, 0.6214, 0.4007], ["S", "2i", 0.2991, 0.888, 0.1699]], "relaxed_in": "r²SCAN+rVV10", "starting_structure": "a measured one from the Crystallography Open Database"}, "ground_state": {"method": "r²SCAN+rVV10", "program": "dft", "energy_above_hull_meV_per_atom": 128, "band_gap_eV": 2.2, "magnetic_order": "ferromagnetic", "kind_of_order_is_decided_in_this_method": false}, "notes_on_the_results": {"notes": ["With 2% less and more volume (steps of 0.02 in ln V), and the shape and atoms relaxed, in the same magnetic order, the pressure changes by +0.63 and −0.55 GPa, which is a bulk modulus of 29.6 GPa. Each 1% of volume changes a by 0.20%, b by 0.40% and c by 0.15%, and the angles too.", "The r²SCAN+rVV10 gap changes by +12 meV when squeezed and by −12 meV when stretched, so dE/d ln V is −0.60 eV and dE/dP is 20.4 meV per GPa.", "The gap stays direct, so the least direct gap has nearly the same slope.", "The integral of the spin density's size, which is 0.07 μB per atom, changes by +0.05% when squeezed and by −0.04% when stretched, so d ln m/d ln V is −0.02. The net moment doesn't change.", "A slope of under 1 eV in the volume is within the method's error, so even its sign is unsure.", "The remaining notes are on the crystal's structure and ground state.", "The magnetic order is undecided, since the lowest states are too close to rank with confidence.", "The gap depends on the order: in r²SCAN+rVV10 and on the same k-points, another state, with opposed spins and no net moment, has a gap that is 0.06 eV wider."]}, "run_times": {"this_property": ["r²SCAN+rVV10 relaxation in a fixed cell, 11 runs (31 atoms, 150 k-points, spin-polarised): from 37 s (1 step) to 2.1 min (7 steps) on 16 vCPUs (AMD EPYC), summing to 15 min.", "r²SCAN+rVV10 single point with band energies, 3 runs (31 atoms, 150 k-points, spin-polarised): from 31 s (bands at 71 k-points) to 47 s (bands at 85 k-points) on 16 vCPUs (AMD EPYC), summing to 1.9 min.", "Together these used 4.6 vCPU-hours."]}}